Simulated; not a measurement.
{"fragment": "Al(EtCp)", "formula": "AlC7H9", "abbreviations": {"EtCp": "ethylcyclopentadienyl, C7H9"}, "face": "NiAl(110)", "about": "Part of a network of reactions for the thermal atomic layer deposition of NiAl on itself. The slab was cut from the crystal at rev-vdW-DF2's lattice (a = 2.881 Å), and is 6.2 Å thick, with its lowest 50% of atoms held and Al and Ni outermost. In rev-vdW-DF2 it had the lowest surface energy of 8 endings of 5 low-index faces that aren't polar, each in its smallest cell, at chemical potentials midway between those of the film's equilibria with its two neighbouring solids. In rev-vdW-DF2's tests of this slab with Cl, CO and an adatom, a finer k-mesh than the energies' moved an energy of adsorption by up to 0.02 eV (1.2%), a wider cell (where the site was the same) by 0.01 eV (1.1%), and more held layers by 0.04 eV (2.9%), where the percentages are of those energies' mean size.", "method": "Plane-wave PAW DFT. rev-vdW-DF2 made the structures and vibrations, from starts that learned potentials proposed, and r²SCAN+rVV10, optB88-vdW and RPBE are single points on those structures. optB88-vdW is close kin to rev-vdW-DF2, so their agreement shows little, and RPBE has no dispersion, so it binds large fragments too weakly. A star marks what is adsorbed. Each fragment is alone in its cell on a clean face, where a film that grows is crowded and rough. Energies are electronic, with no zero-point energy unless they say so. The slab is Al32Ni32, with its lowest 32 atoms held, in a cell of 0.94 nm² by 25 Å, with a dipole correction. Its k-mesh is 2×2 shifted for structures and 3×3 for energies, which are extrapolated from a Gaussian smearing of 0.2 eV. Each energy had a search for lower electronic states. rev-vdW-DF2's also tested for a magnet, and the other methods have spin only where it found one. Free molecules and solids were relaxed in rev-vdW-DF2 too, in cells and meshes of their own, and each method has one cutoff for them and the slab. Atoms count as bonded within 1.22 times the sum of their covalent radii plus 0.1 Å, and hollows of different stacking aren't told apart. Wavenumbers are with the slab held still, so by the reduced mass the stretch of a bond to one of its atoms is too low, by up to about half where that atom is much the lighter.", "search": "The learned potential PET-MAD relaxed 112 starts, which were made by docking it at random sites. It then tried 96 changes to the lowest. Another learned potential relaxed 144 more starts. DFT relaxed 4 of the proposed structures.", "known_errors": ["Against 9 binding energies of H, O and small molecules on Ru, Rh and Ir, derived from measurements, the mean absolute error was 0.33 eV (29% of the mean size) in rev-vdW-DF2, 0.49 (43%) in r²SCAN+rVV10, 0.33 (29%) in optB88-vdW and 0.29 (25%) in RPBE. In rev-vdW-DF2, all of them were too strong. RPBE's error is mostly that of NH₃ and two alkanes, which it binds too weakly or not at all. In rev-vdW-DF2, 7 differences between them of over 0.2 eV (0.61 on average) were 25% off, and 100% had the right sign. So rev-vdW-DF2 missed our pass mark (0.2 eV and 25%, with differences under 50% off and 85% right in sign). Trends between faces are barely tested. No measured case had a halogen, a precursor or a large ligand, or was on Mo or a compound.", "In all 26 whole reactions that were checked against tabulated enthalpies (of metal halides, carbonyls and RuO₄), all four methods put the way from the gaseous precursor to the film too far uphill, by a mean 1.6 to 1.9 eV a molecule (47% to 57% of the mean size). Their spread doesn't show this error, and how it's shared among the steps is unknown.", "A random 75 early fragments were searched again, about three times as hard and from another seed. In rev-vdW-DF2 that found a state over 0.1 eV lower (3% of a mean formation energy) in 6 of them, by at most 0.8 eV. The larger ones among them had had about 50 to 65 starts on PET-MAD, where later ones have 112."], "adsorption_energy_eV": {"reaction": "Al(EtCp)(g) → Al(EtCp)*", "rev-vdW-DF2": -2.55, "r²SCAN+rVV10": -3.07, "optB88-vdW": -2.52, "RPBE": -1.66, "range": "1.41 eV, 58% of their mean size (0.55 eV without RPBE)", "signs": "agree"}, "formation_energy_eV": {"reaction": "Al(solid) + 7 CH4(g) → Al(EtCp)* + 9.5 H2(g)", "rev-vdW-DF2": 5.31, "r²SCAN+rVV10": 5.98, "optB88-vdW": 5.2, "RPBE": 7.04, "range": "1.84 eV, 31% of their mean size (0.78 eV without RPBE)", "signs": "agree"}, "desorption": {"about": "Whole, by detailed balance with an ideal gas, assuming that every collision sticks with no barrier, on 15 sites a nm². It may react sooner. The adsorbate's atoms vibrate harmonically on a rigid slab, with imaginary modes and those under 50 cm⁻¹ raised to that, which understates the entropy of what is loosely bound.", "°C": [200, 300, 400], "rev-vdW-DF2_zero_point_change_on_adsorbing_eV": 0.04, "free_energy_of_adsorption_at_10_Pa_eV": {"rev-vdW-DF2": [-1.15, -0.87, -0.6], "r²SCAN+rVV10": [-1.67, -1.4, -1.12], "optB88-vdW": [-1.13, -0.85, -0.57], "RPBE": [-0.26, 0.01, 0.29]}, "log10_rate_constant_per_s": {"rev-vdW-DF2": [-8.4, -3.9, -0.7], "r²SCAN+rVV10": [-14.0, -8.4, -4.6], "optB88-vdW": [-8.1, -3.6, -0.5], "RPBE": [1.0, 3.9, 5.9], "range": [15.0, 12.3, 10.5], "range_without_RPBE": [5.9, 4.8, 4.1]}}, "in_rev-vdW-DF2": {"bonded": "Al to 2 Al and 2 Ni", "bonds_to_the_slab_Å": {"Al1–Ni(s)": [2.38, 2.4], "Al1–Al(s)": [2.84, 2.85]}, "own_bonds_Å": {"C2–C6": 1.53, "Al1–C9": 2.29, "C6–C9": 1.5, "Al1–C10": 2.24, "C9–C10": 1.43, "Al1–C12": 2.22, "C10–C12": 1.43, "Al1–C14": 2.23, "C12–C14": 1.42, "Al1–C16": 2.25, "C9–C16": 1.43, "C14–C16": 1.43}, "bader_charge_e": 0.79, "bader_charges_e": {"Al1": 1.57, "C2": 0.02, "C6": 0.06, "C9": -0.17, "C10": -0.25, "C12": -0.23, "C14": -0.23, "C16": -0.23}, "work_function_eV": {"clean": 4.89, "with_it": 3.9}, "d_band_centre_of_the_bonded_atoms_when_clean_eV": -1.53, "largest_move_of_a_slab_atom_Å": 0.11, "wavenumbers_cm-1": "30 41 50 77 104 126 139 193 210 255 257 324 415 458 590 594 618 761 786 799 843 847 878 907 975 1019 1037 1047 1057 1069 1193 1217 1253 1298 1340 1361 1367 1391 1421 1442 1451 1465 2884 2927 2937 2990 3009 3126 3134 3139 3151", "structure_Å": "Al1 0.00 0.00 1.83; C2 0.66 -3.60 3.79; H3 1.31 -3.43 2.92; H4 0.36 -4.66 3.78; H5 1.25 -3.41 4.70; C6 -0.58 -2.70 3.74; H7 -1.19 -2.96 2.85; H8 -1.23 -2.92 4.61; C9 -0.29 -1.23 3.73; C10 1.00 -0.60 3.74; H11 1.96 -1.11 3.74; C12 0.81 0.82 3.73; H13 1.60 1.57 3.69; C14 -0.59 1.07 3.69; H15 -1.06 2.05 3.63; C16 -1.26 -0.19 3.68; H17 -2.34 -0.33 3.62; Al(s) -1.72 1.24 -0.07; Al(s) 1.75 -1.22 -0.06; Ni(s) 0.82 1.15 -0.11; Ni(s) -0.79 -1.13 -0.12"}, "run_times": ["a search for a fragment's poses with the learned potential PET-MAD (81 atoms): 632 s on 16 vCPUs (AMD EPYC).", "relaxations with a learned potential, and not DFT (81 atoms): 24 s on one shared H100.", "rev-vdW-DF2 relaxation of a slab, 5 runs (64 to 81 atoms): 23 to 182 s each on 16 vCPUs (AMD EPYC).", "rev-vdW-DF2 single point on a slab, with a search for lower electronic states, 3 runs (64 to 81 atoms): 12 to 206 s each on 16 vCPUs (AMD EPYC, Intel Xeon).", "r²SCAN+rVV10 single point on a slab, with a search for lower electronic states, 2 runs (64 to 81 atoms): 68 to 106 s each on 16 vCPUs (AMD EPYC).", "optB88-vdW single point on a slab, with a search for lower electronic states, 2 runs (64 to 81 atoms): 25 to 38 s each on 16 vCPUs (AMD EPYC).", "RPBE single point on a slab, with a search for lower electronic states, 2 runs (64 to 81 atoms): 17 to 36 s each on 16 vCPUs (AMD EPYC).", "rev-vdW-DF2 force constants of an adsorbate by finite differences in the DFT code, 3 runs (81 atoms): 314 to 351 s each on 16 vCPUs (AMD EPYC)."]}